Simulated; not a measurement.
{"material": "amorphous Y₀.₇Ta₀.₃O₁.₈ on 4H-SiC", "family": "amorphous insulators on GaN and silicon carbide", "design": {"channel": "4H-SiC", "host": "Y", "guest": "Ta", "share": 0.3, "nitrogen": 0}, "what": "one periodic stack of amorphous Y₀.₇Ta₀.₃O₁.₈ and 4H-SiC(0001), with two interfaces", "formula": "Ta10Y24C120H24O73Si120", "method": "Quenched from the melt with the learned potential PET-MAD, and partly relaxed in r²SCAN with the channel's inner planes held. The barriers use this stack's line-up, HSE06 edges for the channel, and dielectric-dependent PBE0 edges for the vibrating glass. The channel is two mirrored halves, whose backs are capped with hydrogen and face each other across a gap.", "check_against_measurements": {"summary": "Barriers for holes were compared with 18 photoemission values from three groups, mostly of simple oxides on GaN. A change of insulator within one group's values was 0.63 eV off, against 1.03 eV for predicting no change, but among the metal oxides alone it was hardly better than predicting no change. Barriers for electrons failed the same check (1.6 eV off, no better than no change), and oxynitrides, the interface's own dipole and the other properties are unchecked.", "properties": {"barrier for holes": {"bar": "missed, with an error in a change of 0.63 eV, where 0.5 was allowed and predicting no change gives 1.03", "least_change_taken_as_resolved": "0.65 eV"}}, "failed": {"barrier for electrons": "an error in a change of 1.63 eV, against a bar of 0.50 and 1.60 for predicting no change"}}, "known_limit": "Against 12 measured cases on GaN and SiC, ten of this method's conduction edges were within about 0.8 eV, as often high as low. MgO's was about 3 eV too low, and that of an oxide of Al and Ti 1.5 eV too high. So a change in the barrier for electrons between insulators was no better than predicting none.", "caveats": ["By our own rule, a cell is partly crystallised if its cations' strongest Bragg peak is over half a perfect crystal's. Glassy ones have 0.15 to 0.4 of it, and some lie between.", "The hybrid's gaps of these glasses can miss those of real films by about 2 eV either way. Silica's is 9.9 eV against a measured 8.9 (Afanas'ev and Stesmans, 2000), and MgO's barriers on GaN are 2.3 eV for holes and 0.1 for electrons, against a measured 1.2 and 2.8 (Supardan and colleagues, 2019)."], "quench_ps": 13.8, "partly_crystallised": false, "strongest_bragg_peak_of_the_cations": 0.401, "barriers_ev": {"electrons": 0.567, "holes": 2.17}, "r2scan_gap_at_one_k_point_ev": 1.292, "largest_force_left_ev_angstrom": 0.043, "structure_from_learned_potential": {"lattice_angstrom": [[9.228, 5.328, 0.0], [-9.228, 5.328, 0.0], [0.0, 0.0, 44.737]], "sites_fractional": [["Si", 0.9965, 0.5029, 0.613], ["Si", 0.1613, 0.8351, 0.6117], ["Si", 0.9981, 0.0008, 0.6129], ["Si", 0.1686, 0.3351, 0.6142], ["Si", 0.329, 0.6674, 0.6124], ["Si", 0.336, 0.1654, 0.6134], ["Si", 0.501, 0.5034, 0.6128], ["Si", 0.6699, 0.8352, 0.613], ["Si", 0.4943, 0.9953, 0.6127], ["Si", 0.6674, 0.3398, 0.6127], ["Si", 0.8355, 0.6717, 0.612], ["Si", 0.8302, 0.1643, 0.6147], ["C", 0.1638, 0.6676, 0.5983], ["C", 0.3323, 0.9997, 0.5981], ["C", 0.1677, 0.1678, 0.6001], ["C", 0.3323, 0.5011, 0.5992], ["C", 0.5002, 0.8321, 0.5991], ["C", 0.4993, 0.3355, 0.5988], ["C", 0.6662, 0.6686, 0.5985], ["C", 0.8328, 0.0021, 0.5988], ["C", 0.6647, 0.1674, 0.6003], ["C", 0.8328, 0.5026, 0.598], ["C", 0.9984, 0.8376, 0.5975], ["C", 0.9988, 0.3329, 0.6006], ["Si", 0.166, 0.6666, 0.5563], ["Si", 0.3333, 0.0002, 0.5563], ["Si", 0.1668, 0.1668, 0.557], ["Si", 0.333, 0.5, 0.5566], ["Si", 0.5001, 0.833, 0.5565], ["Si", 0.4999, 0.3338, 0.5565], ["Si", 0.6664, 0.667, 0.5564], ["Si", 0.8331, 0.0004, 0.5565], ["Si", 0.6665, 0.1668, 0.5571], ["Si", 0.8333, 0.5004, 0.5562], ["Si", 0.9996, 0.8343, 0.556], ["Si", 0.9996, 0.3329, 0.5572], ["C", 0.1667, 0.5, 0.5423], ["C", 0.3333, 0.8333, 0.5423], ["C", 0.1667, 1.0, 0.5423], ["C", 0.3333, 0.3333, 0.5423], ["C", 0.5, 0.6667, 0.5423], ["C", 0.5, 0.1667, 0.5423], ["C", 0.6667, 0.5, 0.5423], ["C", 0.8333, 0.8333, 0.5423], ["C", 0.6667, 1.0, 0.5423], ["C", 0.8333, 0.3333, 0.5423], ["C", 0.0, 0.6667, 0.5423], ["C", 0.0, 0.1667, 0.5423], ["Si", 0.1667, 0.5, 0.5], ["Si", 0.3333, 0.8333, 0.5], ["Si", 0.1667, 1.0, 0.5], ["Si", 0.3333, 0.3333, 0.5], ["Si", 0.5, 0.6667, 0.5], ["Si", 0.5, 0.1667, 0.5], ["Si", 0.6667, 0.5, 0.5], ["Si", 0.8333, 0.8333, 0.5], ["Si", 0.6667, 1.0, 0.5], ["Si", 0.8333, 0.3333, 0.5], ["Si", 0.0, 0.6667, 0.5], ["Si", 0.0, 0.1667, 0.5], ["C", 0.1667, 0.6667, 0.4859], ["C", 0.3333, 0.0, 0.4859], ["C", 0.1667, 0.1667, 0.4859], ["C", 0.3333, 0.5, 0.4859], ["C", 0.5, 0.8333, 0.4859], ["C", 0.5, 0.3333, 0.4859], ["C", 0.6667, 0.6667, 0.4859], ["C", 0.8333, 0.0, 0.4859], ["C", 0.6667, 0.1667, 0.4859], ["C", 0.8333, 0.5, 0.4859], ["C", 0.0, 0.8333, 0.4859], ["C", 0.0, 0.3333, 0.4859], ["Si", 0.1667, 0.6667, 0.4437], ["Si", 0.3333, 0.0, 0.4437], ["Si", 0.1667, 0.1667, 0.4437], ["Si", 0.3333, 0.5, 0.4437], ["Si", 0.5, 0.8333, 0.4437], ["Si", 0.5, 0.3333, 0.4437], ["Si", 0.6667, 0.6667, 0.4437], ["Si", 0.8333, 0.0, 0.4437], ["Si", 0.6667, 0.1667, 0.4437], ["Si", 0.8333, 0.5, 0.4437], ["Si", 0.0, 0.8333, 0.4437], ["Si", 0.0, 0.3333, 0.4437], ["C", 1.0, 0.5, 0.4298], ["C", 0.1667, 0.8333, 0.4298], ["C", 0.0, 0.0, 0.4298], ["C", 0.1667, 0.3333, 0.4298], ["C", 0.3333, 0.6667, 0.4298], ["C", 0.3333, 0.1667, 0.4298], ["C", 0.5, 0.5, 0.4298], ["C", 0.6667, 0.8333, 0.4298], ["C", 0.5, 1.0, 0.4298], ["C", 0.6667, 0.3333, 0.4298], ["C", 0.8333, 0.6667, 0.4298], ["C", 0.8333, 0.1667, 0.4298], ["Si", 1.0, 0.5, 0.3874], ["Si", 0.1667, 0.8333, 0.3874], ["Si", 0.0, 0.0, 0.3874], ["Si", 0.1667, 0.3333, 0.3874], ["Si", 0.3333, 0.6667, 0.3874], ["Si", 0.3333, 0.1667, 0.3874], ["Si", 0.5, 0.5, 0.3874], ["Si", 0.6667, 0.8333, 0.3874], ["Si", 0.5, 1.0, 0.3874], ["Si", 0.6667, 0.3333, 0.3874], ["Si", 0.8333, 0.6667, 0.3874], ["Si", 0.8333, 0.1667, 0.3874], ["C", 0.1667, 0.6667, 0.3733], ["C", 0.3333, 0.0, 0.3733], ["C", 0.1667, 0.1667, 0.3733], ["C", 0.3333, 0.5, 0.3733], ["C", 0.5, 0.8333, 0.3733], ["C", 0.5, 0.3333, 0.3733], ["C", 0.6667, 0.6667, 0.3733], ["C", 0.8333, 0.0, 0.3733], ["C", 0.6667, 0.1667, 0.3733], ["C", 0.8333, 0.5, 0.3733], ["C", 0.0, 0.8333, 0.3733], ["C", 0.0, 0.3333, 0.3733], ["H", 0.1667, 0.6667, 0.3494], ["H", 0.3333, 0.0, 0.3494], ["H", 0.1667, 0.1667, 0.3494], ["H", 0.3333, 0.5, 0.3494], ["H", 0.5, 0.8333, 0.3494], ["H", 0.5, 0.3333, 0.3494], ["H", 0.6667, 0.6667, 0.3494], ["H", 0.8333, 0.0, 0.3494], ["H", 0.6667, 0.1667, 0.3494], ["H", 0.8333, 0.5, 0.3494], ["H", 0.0, 0.8333, 0.3494], ["H", 0.0, 0.3333, 0.3494], ["Si", 0.0042, 0.509, 0.9985], ["Si", 0.1714, 0.838, 0.0086], ["Si", 0.9974, 0.0015, 0.9993], ["Si", 0.1711, 0.3355, 0.9992], ["Si", 0.3408, 0.6719, 0.9992], ["Si", 0.3346, 0.1728, 0.0013], ["Si", 0.5093, 0.5031, 0.0], ["Si", 0.6664, 0.8368, 0.0002], ["Si", 0.5044, 0.0053, 0.9991], ["Si", 0.6722, 0.3378, 0.0004], ["Si", 0.8392, 0.6672, 0.9989], ["Si", 0.835, 0.1709, 0.9971], ["C", 0.1726, 0.6704, 0.0141], ["C", 0.3379, 0.0054, 0.0143], ["C", 0.1649, 0.167, 0.0143], ["C", 0.3383, 0.5037, 0.0134], ["C", 0.5012, 0.8378, 0.0142], ["C", 0.5032, 0.3354, 0.015], ["C", 0.6744, 0.6719, 0.0136], ["C", 0.834, 0.0044, 0.0134], ["C", 0.6701, 0.1687, 0.0136], ["C", 0.8389, 0.5047, 0.0143], ["C", 0.0023, 0.8358, 0.0139], ["C", 0.0028, 0.3388, 0.0116], ["Si", 0.1676, 0.6661, 0.057], ["Si", 0.3351, 0.0016, 0.0572], ["Si", 0.166, 0.1672, 0.0562], ["Si", 0.3345, 0.5006, 0.0558], ["Si", 0.5005, 0.8341, 0.0562], ["Si", 0.5005, 0.3341, 0.0565], ["Si", 0.6681, 0.6672, 0.0559], ["Si", 0.8334, 0.0016, 0.0558], ["Si", 0.6679, 0.1666, 0.0558], ["Si", 0.834, 0.5006, 0.0562], ["Si", 0.9993, 0.8336, 0.057], ["Si", 0.9996, 0.3338, 0.0551], ["C", 0.1667, 0.5, 0.0702], ["C", 0.3333, 0.8333, 0.0702], ["C", 0.1667, 1.0, 0.0702], ["C", 0.3333, 0.3333, 0.0702], ["C", 0.5, 0.6667, 0.0702], ["C", 0.5, 0.1667, 0.0702], ["C", 0.6667, 0.5, 0.0702], ["C", 0.8333, 0.8333, 0.0702], ["C", 0.6667, 1.0, 0.0702], ["C", 0.8333, 0.3333, 0.0702], ["C", 0.0, 0.6667, 0.0702], ["C", 0.0, 0.1667, 0.0702], ["Si", 0.1667, 0.5, 0.1126], ["Si", 0.3333, 0.8333, 0.1126], ["Si", 0.1667, 1.0, 0.1126], ["Si", 0.3333, 0.3333, 0.1126], ["Si", 0.5, 0.6667, 0.1126], ["Si", 0.5, 0.1667, 0.1126], ["Si", 0.6667, 0.5, 0.1126], ["Si", 0.8333, 0.8333, 0.1126], ["Si", 0.6667, 1.0, 0.1126], ["Si", 0.8333, 0.3333, 0.1126], ["Si", 0.0, 0.6667, 0.1126], ["Si", 0.0, 0.1667, 0.1126], ["C", 0.1667, 0.6667, 0.1267], ["C", 0.3333, 0.0, 0.1267], ["C", 0.1667, 0.1667, 0.1267], ["C", 0.3333, 0.5, 0.1267], ["C", 0.5, 0.8333, 0.1267], ["C", 0.5, 0.3333, 0.1267], ["C", 0.6667, 0.6667, 0.1267], ["C", 0.8333, 0.0, 0.1267], ["C", 0.6667, 0.1667, 0.1267], ["C", 0.8333, 0.5, 0.1267], ["C", 0.0, 0.8333, 0.1267], ["C", 0.0, 0.3333, 0.1267], ["Si", 0.1667, 0.6667, 0.1689], ["Si", 0.3333, 0.0, 0.1689], ["Si", 0.1667, 0.1667, 0.1689], ["Si", 0.3333, 0.5, 0.1689], ["Si", 0.5, 0.8333, 0.1689], ["Si", 0.5, 0.3333, 0.1689], ["Si", 0.6667, 0.6667, 0.1689], ["Si", 0.8333, 0.0, 0.1689], ["Si", 0.6667, 0.1667, 0.1689], ["Si", 0.8333, 0.5, 0.1689], ["Si", 0.0, 0.8333, 0.1689], ["Si", 0.0, 0.3333, 0.1689], ["C", 1.0, 0.5, 0.1828], ["C", 0.1667, 0.8333, 0.1828], ["C", 0.0, 0.0, 0.1828], ["C", 0.1667, 0.3333, 0.1828], ["C", 0.3333, 0.6667, 0.1828], ["C", 0.3333, 0.1667, 0.1828], ["C", 0.5, 0.5, 0.1828], ["C", 0.6667, 0.8333, 0.1828], ["C", 0.5, 1.0, 0.1828], ["C", 0.6667, 0.3333, 0.1828], ["C", 0.8333, 0.6667, 0.1828], ["C", 0.8333, 0.1667, 0.1828], ["Si", 1.0, 0.5, 0.2251], ["Si", 0.1667, 0.8333, 0.2251], ["Si", 0.0, 0.0, 0.2251], ["Si", 0.1667, 0.3333, 0.2251], ["Si", 0.3333, 0.6667, 0.2251], ["Si", 0.3333, 0.1667, 0.2251], ["Si", 0.5, 0.5, 0.2251], ["Si", 0.6667, 0.8333, 0.2251], ["Si", 0.5, 1.0, 0.2251], ["Si", 0.6667, 0.3333, 0.2251], ["Si", 0.8333, 0.6667, 0.2251], ["Si", 0.8333, 0.1667, 0.2251], ["C", 0.1667, 0.6667, 0.2392], ["C", 0.3333, 0.0, 0.2392], ["C", 0.1667, 0.1667, 0.2392], ["C", 0.3333, 0.5, 0.2392], ["C", 0.5, 0.8333, 0.2392], ["C", 0.5, 0.3333, 0.2392], ["C", 0.6667, 0.6667, 0.2392], ["C", 0.8333, 0.0, 0.2392], ["C", 0.6667, 0.1667, 0.2392], ["C", 0.8333, 0.5, 0.2392], ["C", 0.0, 0.8333, 0.2392], ["C", 0.0, 0.3333, 0.2392], ["H", 0.1667, 0.6667, 0.2631], ["H", 0.3333, 0.0, 0.2631], ["H", 0.1667, 0.1667, 0.2631], ["H", 0.3333, 0.5, 0.2631], ["H", 0.5, 0.8333, 0.2631], ["H", 0.5, 0.3333, 0.2631], ["H", 0.6667, 0.6667, 0.2631], ["H", 0.8333, 0.0, 0.2631], ["H", 0.6667, 0.1667, 0.2631], ["H", 0.8333, 0.5, 0.2631], ["H", 0.0, 0.8333, 0.2631], ["H", 0.0, 0.3333, 0.2631], ["O", 0.8757, 0.2401, 0.87], ["O", 0.2127, 0.7742, 0.9182], ["Y", 0.7132, 0.5423, 0.6809], ["O", 0.0211, 0.2055, 0.9104], ["Y", 0.4938, 0.4495, 0.7488], ["O", 0.7845, 0.7487, 0.7737], ["O", 0.6813, 0.3441, 0.9651], ["O", 0.5181, 0.5423, 0.7055], ["O", 0.3937, 0.8538, 0.7538], ["O", 0.5376, 0.6815, 0.909], ["O", 0.9202, 0.5341, 0.903], ["Y", 0.9763, 0.2406, 0.7449], ["O", 0.7552, 0.192, 0.7216], ["O", 0.1604, 0.1174, 0.8537], ["Y", 0.1206, 0.3207, 0.868], ["O", 0.8529, 0.3074, 0.7739], ["O", 0.8393, 0.6798, 0.6476], ["Y", 0.7532, 0.3721, 0.8742], ["O", 0.5042, 0.5099, 0.6501], ["Y", 0.4086, 0.2951, 0.8686], ["O", 0.6675, 0.18, 0.9073], ["O", 0.3481, 0.319, 0.7911], ["Ta", 0.953, 0.787, 0.7433], ["O", 0.2712, 0.6457, 0.7048], ["O", 0.1337, 0.8247, 0.7236], ["O", 0.3471, 0.1661, 0.6499], ["Y", 0.0944, 0.4524, 0.6809], ["O", 0.5388, 0.8356, 0.8212], ["O", 0.6948, 0.9635, 0.7651], ["Y", 0.8019, 0.5969, 0.8112], ["O", 0.4454, 0.025, 0.7073], ["Ta", 0.7018, 0.8408, 0.7975], ["Y", 0.768, 0.78, 0.9321], ["Ta", 0.103, 0.6228, 0.8354], ["O", 0.6299, 0.1187, 0.8222], ["O", 0.6224, 0.4047, 0.8372], ["Y", 0.8612, 0.2256, 0.8184], ["O", 0.5834, 0.3827, 0.8992], ["Y", 0.5163, 0.2192, 0.9341], ["Y", 0.5194, 0.6853, 0.86], ["O", 0.1964, 0.4275, 0.7583], ["Y", 0.157, 0.1374, 0.9334], ["O", 0.5003, 0.8853, 0.8784], ["O", 0.271, 0.8255, 0.8407], ["Ta", 0.7706, 0.3738, 0.7406], ["O", 0.3309, 0.1684, 0.9653], ["O", 0.3538, 0.4764, 0.8414], ["Y", 0.2833, 0.8416, 0.68], ["Y", 0.4963, 0.704, 0.681], ["Ta", 0.8526, 0.9886, 0.6806], ["O", 0.7012, 0.7207, 0.8313], ["O", 0.9083, 0.459, 0.8293], ["Y", 0.1711, 0.929, 0.8742], ["O", 0.0241, 0.5516, 0.9629], ["O", 0.8175, 0.1469, 0.6521], ["O", 0.5253, 0.5056, 0.964], ["Y", 0.3655, 0.5046, 0.9367], ["O", 0.7407, 0.959, 0.912], ["O", 0.3318, 0.2493, 0.726], ["Y", 0.2985, 0.0445, 0.7445], ["O", 0.5587, 0.1541, 0.7585], ["O", 0.4959, 0.0094, 0.9627], ["O", 0.3053, 0.1023, 0.9057], ["O", 0.422, 0.1003, 0.853], ["Y", 0.6343, 0.1649, 0.6768], ["O", 0.8672, 0.8574, 0.7069], ["Y", 0.1273, 0.095, 0.8052], ["O", 0.182, 0.3441, 0.6517], ["O", 0.3008, 0.0526, 0.7931], ["O", 0.0, 0.6885, 0.7739], ["O", 0.6838, 0.8415, 0.6504], ["Ta", 0.02, 0.6744, 0.9302], ["O", 0.4772, 0.6077, 0.7823], ["O", 0.6699, 0.3512, 0.6495], ["O", 0.2918, 0.3581, 0.9002], ["Ta", 0.8274, 0.1534, 0.9165], ["O", 0.1835, 0.3294, 0.9631], ["Ta", 0.2942, 0.4658, 0.7982], ["O", 0.6518, 0.8352, 0.9641], ["O", 0.8341, 0.1719, 0.9599], ["O", 0.9813, 0.0031, 0.6499], ["O", 0.0546, 0.9868, 0.7582], ["O", 0.8634, 0.6791, 0.9621], ["Y", 0.4823, 0.8542, 0.9291], ["O", 0.6721, 0.4285, 0.7725], ["O", 0.8684, 0.0075, 0.8106], ["O", 0.9906, 0.5044, 0.6494], ["Y", 0.3412, 0.313, 0.6795], ["O", 0.3213, 0.6683, 0.6493], ["O", 0.6427, 0.9293, 0.7023], ["Y", 0.5188, 0.2301, 0.8024], ["O", 0.9896, 0.8287, 0.912], ["O", 0.2035, 0.5991, 0.8018], ["Ta", 0.5716, 0.9974, 0.7388], ["O", 0.9789, 0.4454, 0.7251], ["O", 0.4815, 0.9798, 0.6493], ["Ta", 0.4723, 0.9572, 0.8432], ["O", 0.1544, 0.5482, 0.8665], ["O", 0.6327, 0.3394, 0.7094], ["O", 0.1507, 0.8395, 0.6473], ["O", 0.0012, 0.7296, 0.8428], ["O", 0.0969, 0.2941, 0.8142], ["O", 0.9838, 0.1654, 0.7002], ["Y", 0.1778, 0.6428, 0.7511], ["O", 0.8307, 0.5883, 0.7255], ["O", 0.3458, 0.676, 0.9626], ["O", 0.9826, 0.9855, 0.9633]]}, "structure_after_r2scan": {"lattice_angstrom": [[9.228, 5.328, 0.0], [-9.228, 5.328, 0.0], [0.0, 0.0, 44.737]], "sites_fractional": [["Si", 0.9994, 0.5038, 0.6133], ["Si", 0.1609, 0.8351, 0.6114], ["Si", 0.995, 0.9966, 0.6129], ["Si", 0.1668, 0.3318, 0.6136], ["Si", 0.3308, 0.6668, 0.6113], ["Si", 0.3357, 0.1634, 0.6129], ["Si", 0.499, 0.4998, 0.6125], ["Si", 0.6665, 0.8321, 0.6124], ["Si", 0.4909, 0.9909, 0.6117], ["Si", 0.6666, 0.3359, 0.6127], ["Si", 0.8323, 0.6672, 0.6123], ["Si", 0.8289, 0.1653, 0.6147], ["C", 0.1647, 0.6678, 0.5982], ["C", 0.3305, 0.9982, 0.5974], ["C", 0.1656, 0.1642, 0.6002], ["C", 0.331, 0.4983, 0.5989], ["C", 0.5001, 0.8307, 0.5979], ["C", 0.4994, 0.3337, 0.5987], ["C", 0.6645, 0.6659, 0.5984], ["C", 0.8311, 0.0012, 0.5992], ["C", 0.6626, 0.1645, 0.6], ["C", 0.8329, 0.5002, 0.5985], ["C", 0.9954, 0.8338, 0.5976], ["C", 0.9984, 0.3325, 0.6005], ["Si", 0.166, 0.6667, 0.5563], ["Si", 0.3329, 0.9999, 0.556], ["Si", 0.1664, 0.1659, 0.557], ["Si", 0.3328, 0.4994, 0.5565], ["Si", 0.5003, 0.8328, 0.5561], ["Si", 0.5001, 0.3335, 0.5565], ["Si", 0.6661, 0.6664, 0.5564], ["Si", 0.8328, 0.0003, 0.5566], ["Si", 0.666, 0.1662, 0.557], ["Si", 0.8334, 0.5001, 0.5565], ["Si", 0.999, 0.8335, 0.5561], ["Si", 0.9996, 0.333, 0.5572], ["C", 0.1667, 0.5, 0.5423], ["C", 0.3333, 0.8333, 0.5423], ["C", 0.1667, 1.0, 0.5423], ["C", 0.3333, 0.3333, 0.5423], ["C", 0.5, 0.6667, 0.5423], ["C", 0.5, 0.1667, 0.5423], ["C", 0.6667, 0.5, 0.5423], ["C", 0.8333, 0.8333, 0.5423], ["C", 0.6667, 1.0, 0.5423], ["C", 0.8333, 0.3333, 0.5423], ["C", 0.0, 0.6667, 0.5423], ["C", 0.0, 0.1667, 0.5423], ["Si", 0.1667, 0.5, 0.5], ["Si", 0.3333, 0.8333, 0.5], ["Si", 0.1667, 1.0, 0.5], ["Si", 0.3333, 0.3333, 0.5], ["Si", 0.5, 0.6667, 0.5], ["Si", 0.5, 0.1667, 0.5], ["Si", 0.6667, 0.5, 0.5], ["Si", 0.8333, 0.8333, 0.5], ["Si", 0.6667, 1.0, 0.5], ["Si", 0.8333, 0.3333, 0.5], ["Si", 0.0, 0.6667, 0.5], ["Si", 0.0, 0.1667, 0.5], ["C", 0.1667, 0.6667, 0.4859], ["C", 0.3333, 0.0, 0.4859], ["C", 0.1667, 0.1667, 0.4859], ["C", 0.3333, 0.5, 0.4859], ["C", 0.5, 0.8333, 0.4859], ["C", 0.5, 0.3333, 0.4859], ["C", 0.6667, 0.6667, 0.4859], ["C", 0.8333, 0.0, 0.4859], ["C", 0.6667, 0.1667, 0.4859], ["C", 0.8333, 0.5, 0.4859], ["C", 0.0, 0.8333, 0.4859], ["C", 0.0, 0.3333, 0.4859], ["Si", 0.1667, 0.6667, 0.4437], ["Si", 0.3333, 0.0, 0.4437], ["Si", 0.1667, 0.1667, 0.4437], ["Si", 0.3333, 0.5, 0.4437], ["Si", 0.5, 0.8333, 0.4437], ["Si", 0.5, 0.3333, 0.4437], ["Si", 0.6667, 0.6667, 0.4437], ["Si", 0.8333, 0.0, 0.4437], ["Si", 0.6667, 0.1667, 0.4437], ["Si", 0.8333, 0.5, 0.4437], ["Si", 0.0, 0.8333, 0.4437], ["Si", 0.0, 0.3333, 0.4437], ["C", 1.0, 0.5, 0.4298], ["C", 0.1667, 0.8333, 0.4298], ["C", 0.0, 0.0, 0.4298], ["C", 0.1667, 0.3333, 0.4298], ["C", 0.3333, 0.6667, 0.4298], ["C", 0.3333, 0.1667, 0.4298], ["C", 0.5, 0.5, 0.4298], ["C", 0.6667, 0.8333, 0.4298], ["C", 0.5, 1.0, 0.4298], ["C", 0.6667, 0.3333, 0.4298], ["C", 0.8333, 0.6667, 0.4298], ["C", 0.8333, 0.1667, 0.4298], ["Si", 1.0, 0.5, 0.3874], ["Si", 0.1667, 0.8333, 0.3874], ["Si", 0.0, 0.0, 0.3874], ["Si", 0.1667, 0.3333, 0.3874], ["Si", 0.3333, 0.6667, 0.3874], ["Si", 0.3333, 0.1667, 0.3874], ["Si", 0.5, 0.5, 0.3874], ["Si", 0.6667, 0.8333, 0.3874], ["Si", 0.5, 1.0, 0.3874], ["Si", 0.6667, 0.3333, 0.3874], ["Si", 0.8333, 0.6667, 0.3874], ["Si", 0.8333, 0.1667, 0.3874], ["C", 0.1667, 0.6667, 0.3733], ["C", 0.3333, 0.0, 0.3733], ["C", 0.1667, 0.1667, 0.3733], ["C", 0.3333, 0.5, 0.3733], ["C", 0.5, 0.8333, 0.3733], ["C", 0.5, 0.3333, 0.3733], ["C", 0.6667, 0.6667, 0.3733], ["C", 0.8333, 0.0, 0.3733], ["C", 0.6667, 0.1667, 0.3733], ["C", 0.8333, 0.5, 0.3733], ["C", 0.0, 0.8333, 0.3733], ["C", 0.0, 0.3333, 0.3733], ["H", 0.1667, 0.6667, 0.3494], ["H", 0.3333, 0.0, 0.3494], ["H", 0.1667, 0.1667, 0.3494], ["H", 0.3333, 0.5, 0.3494], ["H", 0.5, 0.8333, 0.3494], ["H", 0.5, 0.3333, 0.3494], ["H", 0.6667, 0.6667, 0.3494], ["H", 0.8333, 0.0, 0.3494], ["H", 0.6667, 0.1667, 0.3494], ["H", 0.8333, 0.5, 0.3494], ["H", 0.0, 0.8333, 0.3494], ["H", 0.0, 0.3333, 0.3494], ["Si", 0.0015, 0.503, 0.9988], ["Si", 0.1694, 0.8348, 0.0083], ["Si", 0.997, 0.9967, 0.9995], ["Si", 0.1682, 0.3307, 0.9994], ["Si", 0.3386, 0.6685, 0.9986], ["Si", 0.3336, 0.1706, 0.0013], ["Si", 0.5077, 0.5017, 0.9993], ["Si", 0.6655, 0.8338, 0.0001], ["Si", 0.5013, 0.0, 0.9993], ["Si", 0.6693, 0.3337, 0.9997], ["Si", 0.8379, 0.6625, 0.9996], ["Si", 0.8328, 0.166, 0.9969], ["C", 0.1707, 0.6672, 0.0137], ["C", 0.336, 0.0026, 0.0144], ["C", 0.1641, 0.1639, 0.0144], ["C", 0.3363, 0.5005, 0.0129], ["C", 0.4998, 0.8339, 0.0141], ["C", 0.5024, 0.3344, 0.0145], ["C", 0.6729, 0.6691, 0.0135], ["C", 0.8332, 0.001, 0.0132], ["C", 0.6681, 0.1654, 0.0132], ["C", 0.8362, 0.4993, 0.0143], ["C", 0.0007, 0.832, 0.0144], ["C", 0.0007, 0.3342, 0.0118], ["Si", 0.1674, 0.666, 0.0569], ["Si", 0.3345, 0.001, 0.0572], ["Si", 0.1658, 0.1665, 0.0562], ["Si", 0.3343, 0.5002, 0.0555], ["Si", 0.5002, 0.8334, 0.0561], ["Si", 0.5004, 0.3341, 0.0562], ["Si", 0.6677, 0.6666, 0.0558], ["Si", 0.8332, 0.001, 0.0556], ["Si", 0.6675, 0.166, 0.0555], ["Si", 0.8332, 0.4993, 0.0561], ["Si", 0.9993, 0.833, 0.0571], ["Si", 0.999, 0.3328, 0.0551], ["C", 0.1667, 0.5, 0.0702], ["C", 0.3333, 0.8333, 0.0702], ["C", 0.1667, 1.0, 0.0702], ["C", 0.3333, 0.3333, 0.0702], ["C", 0.5, 0.6667, 0.0702], ["C", 0.5, 0.1667, 0.0702], ["C", 0.6667, 0.5, 0.0702], ["C", 0.8333, 0.8333, 0.0702], ["C", 0.6667, 1.0, 0.0702], ["C", 0.8333, 0.3333, 0.0702], ["C", 0.0, 0.6667, 0.0702], ["C", 0.0, 0.1667, 0.0702], ["Si", 0.1667, 0.5, 0.1126], ["Si", 0.3333, 0.8333, 0.1126], ["Si", 0.1667, 1.0, 0.1126], ["Si", 0.3333, 0.3333, 0.1126], ["Si", 0.5, 0.6667, 0.1126], ["Si", 0.5, 0.1667, 0.1126], ["Si", 0.6667, 0.5, 0.1126], ["Si", 0.8333, 0.8333, 0.1126], ["Si", 0.6667, 1.0, 0.1126], ["Si", 0.8333, 0.3333, 0.1126], ["Si", 0.0, 0.6667, 0.1126], ["Si", 0.0, 0.1667, 0.1126], ["C", 0.1667, 0.6667, 0.1267], ["C", 0.3333, 0.0, 0.1267], ["C", 0.1667, 0.1667, 0.1267], ["C", 0.3333, 0.5, 0.1267], ["C", 0.5, 0.8333, 0.1267], ["C", 0.5, 0.3333, 0.1267], ["C", 0.6667, 0.6667, 0.1267], ["C", 0.8333, 0.0, 0.1267], ["C", 0.6667, 0.1667, 0.1267], ["C", 0.8333, 0.5, 0.1267], ["C", 0.0, 0.8333, 0.1267], ["C", 0.0, 0.3333, 0.1267], ["Si", 0.1667, 0.6667, 0.1689], ["Si", 0.3333, 0.0, 0.1689], ["Si", 0.1667, 0.1667, 0.1689], ["Si", 0.3333, 0.5, 0.1689], ["Si", 0.5, 0.8333, 0.1689], ["Si", 0.5, 0.3333, 0.1689], ["Si", 0.6667, 0.6667, 0.1689], ["Si", 0.8333, 0.0, 0.1689], ["Si", 0.6667, 0.1667, 0.1689], ["Si", 0.8333, 0.5, 0.1689], ["Si", 0.0, 0.8333, 0.1689], ["Si", 0.0, 0.3333, 0.1689], ["C", 1.0, 0.5, 0.1828], ["C", 0.1667, 0.8333, 0.1828], ["C", 0.0, 0.0, 0.1828], ["C", 0.1667, 0.3333, 0.1828], ["C", 0.3333, 0.6667, 0.1828], ["C", 0.3333, 0.1667, 0.1828], ["C", 0.5, 0.5, 0.1828], ["C", 0.6667, 0.8333, 0.1828], ["C", 0.5, 1.0, 0.1828], ["C", 0.6667, 0.3333, 0.1828], ["C", 0.8333, 0.6667, 0.1828], ["C", 0.8333, 0.1667, 0.1828], ["Si", 1.0, 0.5, 0.2251], ["Si", 0.1667, 0.8333, 0.2251], ["Si", 0.0, 0.0, 0.2251], ["Si", 0.1667, 0.3333, 0.2251], ["Si", 0.3333, 0.6667, 0.2251], ["Si", 0.3333, 0.1667, 0.2251], ["Si", 0.5, 0.5, 0.2251], ["Si", 0.6667, 0.8333, 0.2251], ["Si", 0.5, 1.0, 0.2251], ["Si", 0.6667, 0.3333, 0.2251], ["Si", 0.8333, 0.6667, 0.2251], ["Si", 0.8333, 0.1667, 0.2251], ["C", 0.1667, 0.6667, 0.2392], ["C", 0.3333, 0.0, 0.2392], ["C", 0.1667, 0.1667, 0.2392], ["C", 0.3333, 0.5, 0.2392], ["C", 0.5, 0.8333, 0.2392], ["C", 0.5, 0.3333, 0.2392], ["C", 0.6667, 0.6667, 0.2392], ["C", 0.8333, 0.0, 0.2392], ["C", 0.6667, 0.1667, 0.2392], ["C", 0.8333, 0.5, 0.2392], ["C", 0.0, 0.8333, 0.2392], ["C", 0.0, 0.3333, 0.2392], ["H", 0.1667, 0.6667, 0.2631], ["H", 0.3333, 0.0, 0.2631], ["H", 0.1667, 0.1667, 0.2631], ["H", 0.3333, 0.5, 0.2631], ["H", 0.5, 0.8333, 0.2631], ["H", 0.5, 0.3333, 0.2631], ["H", 0.6667, 0.6667, 0.2631], ["H", 0.8333, 0.0, 0.2631], ["H", 0.6667, 0.1667, 0.2631], ["H", 0.8333, 0.5, 0.2631], ["H", 0.0, 0.8333, 0.2631], ["H", 0.0, 0.3333, 0.2631], ["O", 0.8584, 0.2037, 0.8702], ["O", 0.1796, 0.7467, 0.9146], ["Y", 0.7053, 0.5229, 0.681], ["O", 0.0166, 0.1924, 0.9107], ["Y", 0.4761, 0.4086, 0.748], ["O", 0.7621, 0.7062, 0.7734], ["O", 0.6725, 0.3362, 0.9642], ["O", 0.5033, 0.5086, 0.7056], ["O", 0.3719, 0.8036, 0.7508], ["O", 0.5264, 0.6604, 0.9088], ["O", 0.8975, 0.4869, 0.9041], ["Y", 0.9521, 0.1959, 0.7461], ["O", 0.7285, 0.1523, 0.7204], ["O", 0.1433, 0.0845, 0.8539], ["Y", 0.108, 0.2871, 0.8668], ["O", 0.8228, 0.2561, 0.7739], ["O", 0.8279, 0.6683, 0.6481], ["Y", 0.7351, 0.3338, 0.8733], ["O", 0.498, 0.5002, 0.6499], ["Y", 0.3912, 0.2574, 0.8685], ["O", 0.6466, 0.1373, 0.9078], ["O", 0.3256, 0.2752, 0.7902], ["Ta", 0.9353, 0.7424, 0.7446], ["O", 0.2359, 0.5816, 0.7019], ["O", 0.1107, 0.778, 0.7232], ["O", 0.3514, 0.1649, 0.6493], ["Y", 0.031, 0.3766, 0.6792], ["O", 0.5126, 0.7923, 0.8211], ["O", 0.6657, 0.9167, 0.7646], ["Y", 0.7774, 0.555, 0.8115], ["O", 0.4208, 0.9776, 0.7058], ["Ta", 0.676, 0.7972, 0.7966], ["Y", 0.7428, 0.7417, 0.9326], ["Ta", 0.0806, 0.5839, 0.8337], ["O", 0.6078, 0.077, 0.8222], ["O", 0.5996, 0.3612, 0.8368], ["Y", 0.8387, 0.1822, 0.8186], ["O", 0.5703, 0.35, 0.8984], ["Y", 0.5072, 0.1958, 0.9345], ["Y", 0.4961, 0.6457, 0.8598], ["O", 0.172, 0.3812, 0.7577], ["Y", 0.1537, 0.128, 0.9339], ["O", 0.4813, 0.8502, 0.8785], ["O", 0.2472, 0.7844, 0.8407], ["Ta", 0.7462, 0.3313, 0.7407], ["O", 0.3311, 0.1684, 0.9652], ["O", 0.3331, 0.4363, 0.8402], ["Y", 0.2523, 0.7905, 0.6782], ["Y", 0.4766, 0.6694, 0.6808], ["Ta", 0.835, 0.9462, 0.6811], ["O", 0.6744, 0.6774, 0.8309], ["O", 0.8855, 0.4172, 0.8284], ["Y", 0.1488, 0.8889, 0.8761], ["O", 0.0181, 0.5348, 0.9629], ["O", 0.8216, 0.1634, 0.6523], ["O", 0.5236, 0.5118, 0.963], ["Y", 0.3496, 0.4911, 0.9362], ["O", 0.7417, 0.938, 0.9123], ["O", 0.3128, 0.2116, 0.7248], ["Y", 0.2765, 0.0052, 0.7428], ["O", 0.5317, 0.1106, 0.7572], ["O", 0.4874, 0.997, 0.9629], ["O", 0.288, 0.0731, 0.9063], ["O", 0.399, 0.0597, 0.853], ["Y", 0.6101, 0.1421, 0.6759], ["O", 0.8478, 0.8113, 0.7055], ["Y", 0.1081, 0.0527, 0.8053], ["O", 0.1741, 0.3314, 0.6512], ["O", 0.2791, 0.0085, 0.792], ["O", 0.9809, 0.647, 0.7749], ["O", 0.6737, 0.8323, 0.6501], ["Ta", 0.9932, 0.6392, 0.9293], ["O", 0.4544, 0.5655, 0.7813], ["O", 0.6698, 0.3417, 0.6497], ["O", 0.2868, 0.3409, 0.8996], ["Ta", 0.821, 0.1319, 0.9163], ["O", 0.1762, 0.3205, 0.9632], ["Ta", 0.272, 0.4223, 0.7971], ["O", 0.6502, 0.8295, 0.964], ["O", 0.8287, 0.1602, 0.9597], ["O", 0.9717, 0.9884, 0.6501], ["O", 0.0337, 0.945, 0.7577], ["O", 0.8584, 0.6659, 0.9629], ["Y", 0.4952, 0.8502, 0.9294], ["O", 0.6504, 0.3865, 0.7727], ["O", 0.8434, 0.9646, 0.8094], ["O", 0.0037, 0.5106, 0.65], ["Y", 0.3279, 0.2966, 0.6795], ["O", 0.3322, 0.6722, 0.6477], ["O", 0.6295, 0.8905, 0.7027], ["Y", 0.4957, 0.186, 0.8018], ["O", 0.9485, 0.7792, 0.9094], ["O", 0.1816, 0.5562, 0.8007], ["Ta", 0.5482, 0.9555, 0.7371], ["O", 0.9507, 0.3992, 0.7259], ["O", 0.4711, 0.9676, 0.6478], ["Ta", 0.4484, 0.916, 0.8431], ["O", 0.1329, 0.5093, 0.8647], ["O", 0.6099, 0.3072, 0.7098], ["O", 0.1499, 0.8423, 0.647], ["O", 0.9776, 0.6896, 0.8417], ["O", 0.0741, 0.25, 0.8131], ["O", 0.9585, 0.1253, 0.701], ["Y", 0.1595, 0.5957, 0.7483], ["O", 0.8117, 0.5478, 0.7263], ["O", 0.3437, 0.6719, 0.9618], ["O", 0.9868, 0.9762, 0.9636]]}, "definitions": "The barrier for holes is the channel's valence edge less the insulator's, and that for electrons is the insulator's conduction edge less the channel's. By our own rule, the glass's valence edge passes over one filled level for every 20 anions, which in oxides usually puts it 0.2 to 0.7 eV under the highest, and with nitrogen can put it further. Its conduction edge passes over up to as many empty levels that are spread over fewer than ten atoms.", "run_times": ["r²SCAN and HSE06 on the channel's crystal (8 atoms): 8 s on 16 vCPUs (Intel Xeon).", "melt, quench and vibrations of the glass with PET-MAD, 6 runs (101 atoms): 1,270 to 1,423 s each on 4 vCPUs (AMD EPYC).", "r²SCAN relaxation of the glass in the DFT code, 6 runs (101 atoms): 115 to 1,038 s each on 16 vCPUs (AMD EPYC, Intel Xeon).", "levels of the glass in the DFT code, once with HSE06 and twice with dielectric-dependent PBE0, 6 runs (101 atoms): 307 to 433 s each on 16 vCPUs (Intel Xeon).", "melt and quench of the insulator on the channel with PET-MAD, 10 runs (275 atoms): 508 to 1,639 s each on 16 vCPUs (AMD EPYC, Intel Xeon).", "r²SCAN relaxation of the stack in the DFT code, 10 runs (371 atoms): 217 to 518 s each on 16 vCPUs (Intel Xeon)."]}